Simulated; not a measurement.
{"formula": "Mo2CrPd8", "space_group": "C2/m", "property": "magnetic moments under pressure", "method": {"name": "r²SCAN, from cells of slightly less and more volume with the shape and atoms relaxed, at 0 K", "program": "dft", "known_error": "In our tests of r²SCAN on three strongly magnetic metals, the net moment's fall with pressure was within 12% of the measured one in two of them, but three times too small in YFe₂, and in 29 crystals whose d ln m/d ln V was 1 or more, another meta-GGA found no magnetic order in half, and typically differed by a factor of two in the rest."}, "notes": ["The remaining notes are on the crystal's structure and ground state.", "r²SCAN puts the magnetic metals Cr, Fe and Co too low in energy beside many of their compounds, so one that has been made can seem unstable, most of all where that element is among its competing phases.", "r²SCAN can give a metal moments that are too large, or that the real one lacks, and can choose the wrong order."], "values": {"log_moment_slope_with_log_volume": 0.79, "hydrostatic_bulk_modulus_GPa": 192}, "structure": {"cell": {"a": 14.171, "b": 3.881, "c": 6.162, "beta": 104.74}, "sites": [["Mo", "4i", 0.2715, 0, 0.375], ["Cr", "2a", 0, 0, 0], ["Pd", "4i", 0.0925, 0, 0.4522], ["Pd", "4i", 0.1825, 0, 0.9132], ["Pd", "4i", 0.3619, 0, 0.8151], ["Pd", "4i", 0.4528, 0, 0.2701]], "relaxed_in": "r²SCAN", "starting_structure": "a calculated one from the Alexandria database"}, "ground_state": {"method": "r²SCAN", "program": "dft", "energy_above_hull_meV_per_atom": 26, "magnetic_order": "antiferromagnetic"}, "notes_on_the_results": {"notes": ["With 2% less and more volume (steps of 0.02 in ln V), and the shape and atoms relaxed, in the same magnetic order, the pressure changes by +4.05 and −3.62 GPa, which is a bulk modulus of 192 GPa. Each 1% of volume changes a by 0.34%, b by 0.32% and c by 0.34%, and the angles too.", "The integral of the spin density's size, which is 0.41 μB per atom, changes by −1.60% when squeezed and by +1.58% when stretched, so d ln m/d ln V is 0.79."]}, "run_times": {"this_property": ["r²SCAN relaxation in a fixed cell, 11 runs (22 atoms, 288 k-points, spin-polarised): from 55 s (2 steps) to 5.8 min (3 steps) on 16 vCPUs, summing to 30 min."]}}